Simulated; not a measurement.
{"formula": "Cs2VH4F10", "space_group": "P2_1/c", "property": "magnetic ordering temperature, exchange couplings and magnons", "method": {"name": "r²SCAN+U (U = 1 eV on V) fit to collinear orders' energies, with a classical Monte Carlo", "program": "The DFT code and UppASD 6.0.2", "known_error": "On oxides and fluorides with a U it was mostly too low, and came within a quarter of the measured ordering temperature for 7 of 9 in our first test but only 1 of 11 in a second, where it gave 0.1 to 2 times the measured one, and it was far too high for a ferromagnetic iodide."}, "notes": ["These values belong to the calculated collinear order, which may well not be the real one, and another order would have others.", "The couplings are from the energies of collinear orders, with the relaxed crystal held. 13 runs were made, in cells of up to 68 atoms. The k-meshes have 12 to 24 points.", "The remaining notes are on the crystal's structure and ground state.", "In our tests on five chlorides and bromides, the gap in r²SCAN with a U was up to 1.5 eV too narrow. We have tested no fluoride, whose gap may be several eV too narrow.", "r²SCAN+U can choose the wrong magnetic order, or give one to a crystal that really has none.", "A U can give moments to a compound with one d electron that really has none, as it does the metal SrVO₃, and VO₂, whose ions really pair."], "caution": "The crystal's structure or ground state is in some doubt; see the notes after the results.", "structure": {"cell": {"a": 7.626, "b": 7.054, "c": 10.404, "beta": 116.34}, "sites": [["Cs", "4e", 0.3618, 0.2188, 0.8336], ["V", "2a", 0, 0, 0], ["H", "4e", 0.1765, 0.5989, 1.0017], ["H", "4e", 0.2221, 0.7049, 0.7695], ["F", "4e", 0.0252, 0.7497, 0.4485], ["F", "4e", 0.051, 0.5809, 0.6861], ["F", "4e", 0.257, 0.0365, 0.0599], ["F", "4e", 0.2811, 0.5073, 0.0362], ["F", "4e", 0.3422, 0.7253, 0.3202]], "relaxed_in": "r²SCAN+U (U = 1 eV on V)", "starting_structure": "a guess, made by putting other elements into another crystal's structure, and relaxing or resizing it with learned potentials"}, "values": {"curie_temperature_K": null}, "ground_state": {"method": "r²SCAN+U", "program": "dft", "energy_above_hull_meV_per_atom": 0, "magnetic_order": "ferromagnetic", "kind_of_order_is_decided_in_this_method": false}, "notes_on_the_results": {"notes": ["They are fitted to E = −Σ J e·e over pairs of unit vectors, so a positive J favours parallel spins. There are 4 couplings, out to 7.9 Å, which take in those of longer bonds. The fit misses the energies by 0.00 meV per spin, where those energies span 0.02 meV per spin. The spins are V 1.0 μB, by the orders' net moments.", "No coupling reaches 0.01 meV, so its spins are as good as free, and there are no values.", "The remaining notes are on the crystal's structure and ground state.", "The magnetic order is undecided, since the lowest states are too close to rank with confidence."]}, "run_times": {"this_property": ["r²SCAN+U single point, 13 runs (spin-polarised): from 10 s (34 atoms, 24 k-points) to 27 s (68 atoms, 12 k-points) on 16 vCPUs, summing to 4.4 min."]}}